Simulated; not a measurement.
{"material": "amorphous Hf₀.₇In₀.₃O₁.₈₅ on GaN", "family": "amorphous insulators on GaN and silicon carbide", "design": {"channel": "GaN", "host": "Hf", "guest": "In", "share": 0.3, "nitrogen": 0}, "what": "one periodic stack of amorphous Hf₀.₇In₀.₃O₁.₈₅ and GaN(0001), with two interfaces", "formula": "Ga120Hf28In12H18N120O83", "method": "Quenched from the melt with the learned potential PET-MAD, and partly relaxed in r²SCAN with the channel's inner planes held. The barriers use this stack's line-up, HSE06 edges for the channel, and dielectric-dependent PBE0 edges for the vibrating glass. The channel is two mirrored halves, whose backs are capped with hydrogen and face each other across a gap.", "check_against_measurements": {"summary": "Barriers for holes were compared with 18 photoemission values from three groups, mostly of simple oxides on GaN. A change of insulator within one group's values was 0.63 eV off, against 1.03 eV for predicting no change, but among the metal oxides alone it was hardly better than predicting no change. Barriers for electrons failed the same check (1.6 eV off, no better than no change), and oxynitrides, the interface's own dipole and the other properties are unchecked.", "properties": {"barrier for holes": {"bar": "missed, with an error in a change of 0.63 eV, where 0.5 was allowed and predicting no change gives 1.03", "least_change_taken_as_resolved": "0.65 eV"}}, "failed": {"barrier for electrons": "an error in a change of 1.63 eV, against a bar of 0.50 and 1.60 for predicting no change"}}, "known_limit": "Against 12 measured cases on GaN and SiC, ten of this method's conduction edges were within about 0.8 eV, as often high as low. MgO's was about 3 eV too low, and that of an oxide of Al and Ti 1.5 eV too high. So a change in the barrier for electrons between insulators was no better than predicting none.", "caveats": ["By our own rule, a cell is partly crystallised if its cations' strongest Bragg peak is over half a perfect crystal's. Glassy ones have 0.15 to 0.4 of it, and some lie between.", "The hybrid's gaps of these glasses can miss those of real films by about 2 eV either way. Silica's is 9.9 eV against a measured 8.9 (Afanas'ev and Stesmans, 2000), and MgO's barriers on GaN are 2.3 eV for holes and 0.1 for electrons, against a measured 1.2 and 2.8 (Supardan and colleagues, 2019)."], "against_photoemission": "This very pair wasn't compared. In the check's HfO₂ on GaN, the barrier for holes is 0.31 eV above the median of 2 series of measurements (whose values span 1.3 eV). This design may miss by another amount.", "quench_ps": 13.8, "partly_crystallised": false, "strongest_bragg_peak_of_the_cations": 0.299, "barriers_ev": {"electrons": 0.564, "holes": 1.159}, "r2scan_gap_at_one_k_point_ev": 2.425, "largest_force_left_ev_angstrom": 0.113, "structure_from_learned_potential": {"lattice_angstrom": [[9.567, 5.524, 0.0], [-9.567, 5.524, 0.0], [0.0, 0.0, 45.502]], "sites_fractional": [["Ga", 0.998, 0.4948, 0.6164], ["Ga", 0.1667, 0.8306, 0.6166], ["Ga", 0.0001, 0.9942, 0.6176], ["Ga", 0.1653, 0.3287, 0.6176], ["Ga", 0.3323, 0.6644, 0.6159], ["Ga", 0.3359, 0.1639, 0.6159], ["Ga", 0.5016, 0.4938, 0.6158], ["Ga", 0.6675, 0.8294, 0.6162], ["Ga", 0.5006, 0.9958, 0.6157], ["Ga", 0.6683, 0.3279, 0.6154], ["Ga", 0.8345, 0.6622, 0.6167], ["Ga", 0.8322, 0.1602, 0.6169], ["N", 0.1652, 0.6633, 0.6029], ["N", 0.3321, 0.9967, 0.6021], ["N", 0.167, 0.1628, 0.6034], ["N", 0.3331, 0.4957, 0.6034], ["N", 0.5004, 0.8284, 0.6021], ["N", 0.5001, 0.3288, 0.6016], ["N", 0.6671, 0.6622, 0.6026], ["N", 0.8347, 0.9953, 0.6029], ["N", 0.6681, 0.1611, 0.6021], ["N", 0.8341, 0.4961, 0.6021], ["N", 0.0015, 0.8308, 0.6022], ["N", 0.9991, 0.3284, 0.6026], ["Ga", 0.1663, 0.6664, 0.5597], ["Ga", 0.3329, 0.9995, 0.5595], ["Ga", 0.1665, 0.166, 0.5601], ["Ga", 0.3331, 0.4991, 0.56], ["Ga", 0.5002, 0.8328, 0.5595], ["Ga", 0.4999, 0.3327, 0.5592], ["Ga", 0.667, 0.6662, 0.5597], ["Ga", 0.8338, 0.9996, 0.5599], ["Ga", 0.6671, 0.1659, 0.5595], ["Ga", 0.8337, 0.4998, 0.5595], ["Ga", 0.0004, 0.8334, 0.5597], ["Ga", 0.9999, 0.3326, 0.5598], ["N", 0.0, 0.5, 0.5455], ["N", 0.1667, 0.8333, 0.5455], ["N", 0.0, 0.0, 0.5455], ["N", 0.1667, 0.3333, 0.5455], ["N", 0.3333, 0.6667, 0.5455], ["N", 0.3333, 0.1667, 0.5455], ["N", 0.5, 0.5, 0.5455], ["N", 0.6667, 0.8333, 0.5455], ["N", 0.5, 0.0, 0.5455], ["N", 0.6667, 0.3333, 0.5455], ["N", 0.8333, 0.6667, 0.5455], ["N", 0.8333, 0.1667, 0.5455], ["Ga", 0.0, 0.5, 0.5025], ["Ga", 0.1667, 0.8333, 0.5025], ["Ga", 0.0, 0.0, 0.5025], ["Ga", 0.1667, 0.3333, 0.5025], ["Ga", 0.3333, 0.6667, 0.5025], ["Ga", 0.3333, 0.1667, 0.5025], ["Ga", 0.5, 0.5, 0.5025], ["Ga", 0.6667, 0.8333, 0.5025], ["Ga", 0.5, 0.0, 0.5025], ["Ga", 0.6667, 0.3333, 0.5025], ["Ga", 0.8333, 0.6667, 0.5025], ["Ga", 0.8333, 0.1667, 0.5025], ["N", 0.1667, 0.6667, 0.4884], ["N", 0.3333, 1.0, 0.4884], ["N", 0.1667, 0.1667, 0.4884], ["N", 0.3333, 0.5, 0.4884], ["N", 0.5, 0.8333, 0.4884], ["N", 0.5, 0.3333, 0.4884], ["N", 0.6667, 0.6667, 0.4884], ["N", 0.8333, 1.0, 0.4884], ["N", 0.6667, 0.1667, 0.4884], ["N", 0.8333, 0.5, 0.4884], ["N", 0.0, 0.8333, 0.4884], ["N", 1.0, 0.3333, 0.4884], ["Ga", 0.1667, 0.6667, 0.4454], ["Ga", 0.3333, 1.0, 0.4454], ["Ga", 0.1667, 0.1667, 0.4454], ["Ga", 0.3333, 0.5, 0.4454], ["Ga", 0.5, 0.8333, 0.4454], ["Ga", 0.5, 0.3333, 0.4454], ["Ga", 0.6667, 0.6667, 0.4454], ["Ga", 0.8333, 1.0, 0.4454], ["Ga", 0.6667, 0.1667, 0.4454], ["Ga", 0.8333, 0.5, 0.4454], ["Ga", 0.0, 0.8333, 0.4454], ["Ga", 1.0, 0.3333, 0.4454], ["N", 0.0, 0.5, 0.4313], ["N", 0.1667, 0.8333, 0.4313], ["N", 0.0, 0.0, 0.4313], ["N", 0.1667, 0.3333, 0.4313], ["N", 0.3333, 0.6667, 0.4313], ["N", 0.3333, 0.1667, 0.4313], ["N", 0.5, 0.5, 0.4313], ["N", 0.6667, 0.8333, 0.4313], ["N", 0.5, 0.0, 0.4313], ["N", 0.6667, 0.3333, 0.4313], ["N", 0.8333, 0.6667, 0.4313], ["N", 0.8333, 0.1667, 0.4313], ["Ga", 0.0, 0.5, 0.3883], ["Ga", 0.1667, 0.8333, 0.3883], ["Ga", 0.0, 0.0, 0.3883], ["Ga", 0.1667, 0.3333, 0.3883], ["Ga", 0.3333, 0.6667, 0.3883], ["Ga", 0.3333, 0.1667, 0.3883], ["Ga", 0.5, 0.5, 0.3883], ["Ga", 0.6667, 0.8333, 0.3883], ["Ga", 0.5, 0.0, 0.3883], ["Ga", 0.6667, 0.3333, 0.3883], ["Ga", 0.8333, 0.6667, 0.3883], ["Ga", 0.8333, 0.1667, 0.3883], ["N", 0.1667, 0.6667, 0.3742], ["N", 0.3333, 1.0, 0.3742], ["N", 0.1667, 0.1667, 0.3742], ["N", 0.3333, 0.5, 0.3742], ["N", 0.5, 0.8333, 0.3742], ["N", 0.5, 0.3333, 0.3742], ["N", 0.6667, 0.6667, 0.3742], ["N", 0.8333, 1.0, 0.3742], ["N", 0.6667, 0.1667, 0.3742], ["N", 0.8333, 0.5, 0.3742], ["N", 0.0, 0.8333, 0.3742], ["N", 1.0, 0.3333, 0.3742], ["H", 0.3333, 1.0, 0.3518], ["H", 0.1667, 0.1667, 0.3518], ["H", 0.3333, 0.5, 0.3518], ["H", 0.5, 0.8333, 0.3518], ["H", 0.6667, 0.6667, 0.3518], ["H", 0.6667, 0.1667, 0.3518], ["H", 0.8333, 0.5, 0.3518], ["H", 0.0, 0.8333, 0.3518], ["H", 1.0, 0.3333, 0.3518], ["Ga", 0.995, 0.498, 0.0033], ["Ga", 0.1646, 0.8327, 0.0011], ["Ga", 0.9998, 0.9989, 0.999], ["Ga", 0.1649, 0.3371, 0.999], ["Ga", 0.3341, 0.6696, 0.0011], ["Ga", 0.332, 0.1664, 0.9985], ["Ga", 0.4982, 0.5002, 0.9994], ["Ga", 0.6623, 0.834, 0.9986], ["Ga", 0.502, 0.0048, 0.0023], ["Ga", 0.6649, 0.3338, 0.9998], ["Ga", 0.8338, 0.6679, 0.9997], ["Ga", 0.8319, 0.1653, 0.0019], ["N", 0.1655, 0.6661, 0.0144], ["N", 0.3315, 1.0, 0.0143], ["N", 0.1654, 0.1692, 0.0126], ["N", 0.3326, 0.5009, 0.0138], ["N", 0.5003, 0.836, 0.0149], ["N", 0.4971, 0.333, 0.0134], ["N", 0.6657, 0.6687, 0.0127], ["N", 0.8313, 0.9969, 0.0138], ["N", 0.6686, 0.1712, 0.015], ["N", 0.8281, 0.5, 0.0151], ["N", 0.9987, 0.8336, 0.0144], ["N", 0.999, 0.3323, 0.0151], ["Ga", 0.1671, 0.6671, 0.0574], ["Ga", 0.3329, 0.0003, 0.0571], ["Ga", 0.1666, 0.1671, 0.0561], ["Ga", 0.3333, 0.4997, 0.0568], ["Ga", 0.5008, 0.8337, 0.0574], ["Ga", 0.4994, 0.3331, 0.0565], ["Ga", 0.6667, 0.6672, 0.0563], ["Ga", 0.8331, 0.9989, 0.0567], ["Ga", 0.6674, 0.1679, 0.0576], ["Ga", 0.8319, 0.4999, 0.0575], ["Ga", 0.9995, 0.8334, 0.0571], ["Ga", 0.0004, 0.3329, 0.0576], ["N", 0.0, 0.5, 0.0711], ["N", 0.1667, 0.8333, 0.0711], ["N", 0.0, 0.0, 0.0711], ["N", 0.1667, 0.3333, 0.0711], ["N", 0.3333, 0.6667, 0.0711], ["N", 0.3333, 0.1667, 0.0711], ["N", 0.5, 0.5, 0.0711], ["N", 0.6667, 0.8333, 0.0711], ["N", 0.5, 0.0, 0.0711], ["N", 0.6667, 0.3333, 0.0711], ["N", 0.8333, 0.6667, 0.0711], ["N", 0.8333, 0.1667, 0.0711], ["Ga", 0.0, 0.5, 0.1142], ["Ga", 0.1667, 0.8333, 0.1142], ["Ga", 0.0, 0.0, 0.1142], ["Ga", 0.1667, 0.3333, 0.1142], ["Ga", 0.3333, 0.6667, 0.1142], ["Ga", 0.3333, 0.1667, 0.1142], ["Ga", 0.5, 0.5, 0.1142], ["Ga", 0.6667, 0.8333, 0.1142], ["Ga", 0.5, 0.0, 0.1142], ["Ga", 0.6667, 0.3333, 0.1142], ["Ga", 0.8333, 0.6667, 0.1142], ["Ga", 0.8333, 0.1667, 0.1142], ["N", 0.1667, 0.6667, 0.1282], ["N", 0.3333, 1.0, 0.1282], ["N", 0.1667, 0.1667, 0.1282], ["N", 0.3333, 0.5, 0.1282], ["N", 0.5, 0.8333, 0.1282], ["N", 0.5, 0.3333, 0.1282], ["N", 0.6667, 0.6667, 0.1282], ["N", 0.8333, 1.0, 0.1282], ["N", 0.6667, 0.1667, 0.1282], ["N", 0.8333, 0.5, 0.1282], ["N", 0.0, 0.8333, 0.1282], ["N", 1.0, 0.3333, 0.1282], ["Ga", 0.1667, 0.6667, 0.1712], ["Ga", 0.3333, 1.0, 0.1712], ["Ga", 0.1667, 0.1667, 0.1712], ["Ga", 0.3333, 0.5, 0.1712], ["Ga", 0.5, 0.8333, 0.1712], ["Ga", 0.5, 0.3333, 0.1712], ["Ga", 0.6667, 0.6667, 0.1712], ["Ga", 0.8333, 1.0, 0.1712], ["Ga", 0.6667, 0.1667, 0.1712], ["Ga", 0.8333, 0.5, 0.1712], ["Ga", 0.0, 0.8333, 0.1712], ["Ga", 1.0, 0.3333, 0.1712], ["N", 0.0, 0.5, 0.1853], ["N", 0.1667, 0.8333, 0.1853], ["N", 0.0, 0.0, 0.1853], ["N", 0.1667, 0.3333, 0.1853], ["N", 0.3333, 0.6667, 0.1853], ["N", 0.3333, 0.1667, 0.1853], ["N", 0.5, 0.5, 0.1853], ["N", 0.6667, 0.8333, 0.1853], ["N", 0.5, 0.0, 0.1853], ["N", 0.6667, 0.3333, 0.1853], ["N", 0.8333, 0.6667, 0.1853], ["N", 0.8333, 0.1667, 0.1853], ["Ga", 0.0, 0.5, 0.2283], ["Ga", 0.1667, 0.8333, 0.2283], ["Ga", 0.0, 0.0, 0.2283], ["Ga", 0.1667, 0.3333, 0.2283], ["Ga", 0.3333, 0.6667, 0.2283], ["Ga", 0.3333, 0.1667, 0.2283], ["Ga", 0.5, 0.5, 0.2283], ["Ga", 0.6667, 0.8333, 0.2283], ["Ga", 0.5, 0.0, 0.2283], ["Ga", 0.6667, 0.3333, 0.2283], ["Ga", 0.8333, 0.6667, 0.2283], ["Ga", 0.8333, 0.1667, 0.2283], ["N", 0.1667, 0.6667, 0.2424], ["N", 0.3333, 1.0, 0.2424], ["N", 0.1667, 0.1667, 0.2424], ["N", 0.3333, 0.5, 0.2424], ["N", 0.5, 0.8333, 0.2424], ["N", 0.5, 0.3333, 0.2424], ["N", 0.6667, 0.6667, 0.2424], ["N", 0.8333, 1.0, 0.2424], ["N", 0.6667, 0.1667, 0.2424], ["N", 0.8333, 0.5, 0.2424], ["N", 0.0, 0.8333, 0.2424], ["N", 1.0, 0.3333, 0.2424], ["H", 0.3333, 1.0, 0.2648], ["H", 0.1667, 0.1667, 0.2648], ["H", 0.3333, 0.5, 0.2648], ["H", 0.5, 0.8333, 0.2648], ["H", 0.6667, 0.6667, 0.2648], ["H", 0.6667, 0.1667, 0.2648], ["H", 0.8333, 0.5, 0.2648], ["H", 0.0, 0.8333, 0.2648], ["H", 1.0, 0.3333, 0.2648], ["O", 0.2501, 0.174, 0.7654], ["O", 0.1488, 0.4723, 0.7071], ["Hf", 0.7278, 0.7522, 0.867], ["Hf", 0.5287, 0.0193, 0.7374], ["O", 0.6628, 0.4588, 0.8475], ["O", 0.831, 0.8178, 0.7101], ["O", 0.5046, 0.9568, 0.8209], ["O", 0.1452, 0.8188, 0.9602], ["In", 0.4923, 0.6512, 0.6753], ["Hf", 0.6074, 0.848, 0.8081], ["O", 0.6912, 0.4768, 0.7097], ["O", 0.3145, 0.3861, 0.9007], ["O", 0.4074, 0.9994, 0.9151], ["O", 0.5016, 0.5631, 0.8416], ["O", 0.5887, 0.6686, 0.7743], ["In", 0.6608, 0.5099, 0.9345], ["O", 0.9717, 0.4856, 0.9631], ["O", 0.3284, 0.6592, 0.657], ["In", 0.7666, 0.0709, 0.8727], ["O", 0.6604, 0.0221, 0.9135], ["Hf", 0.9972, 0.6415, 0.9352], ["O", 0.7993, 0.2966, 0.9107], ["Hf", 0.9582, 0.8333, 0.8048], ["O", 0.9601, 0.1634, 0.8523], ["O", 0.5232, 0.0223, 0.9622], ["O", 0.8626, 0.6756, 0.6558], ["In", 0.1691, 0.6507, 0.6831], ["O", 0.0111, 0.8628, 0.759], ["O", 0.9246, 0.7989, 0.8516], ["O", 0.0432, 0.6975, 0.7099], ["O", 0.7497, 0.0527, 0.8056], ["O", 0.2234, 0.5016, 0.8551], ["O", 0.0759, 0.5173, 0.9124], ["Hf", 0.5368, 0.3435, 0.6821], ["O", 0.8419, 0.1538, 0.6577], ["In", 0.3018, 0.8622, 0.809], ["O", 0.6552, 0.9967, 0.7124], ["Hf", 0.627, 0.5455, 0.8069], ["Hf", 0.3517, 0.0001, 0.6815], ["O", 0.571, 0.3226, 0.901], ["Hf", 0.2324, 0.9859, 0.9313], ["O", 0.4753, 0.9837, 0.6548], ["Hf", 0.2901, 0.1793, 0.8117], ["O", 0.7373, 0.7609, 0.8183], ["O", 0.145, 0.3076, 0.6581], ["O", 0.1643, 0.2716, 0.8148], ["Hf", 0.9656, 0.5285, 0.8083], ["O", 0.6924, 0.2041, 0.8568], ["Hf", 0.201, 0.6358, 0.8791], ["O", 0.497, 0.5054, 0.9585], ["O", 0.1582, 0.3734, 0.9586], ["O", 0.4173, 0.3981, 0.7992], ["Hf", 0.4793, 0.4156, 0.8739], ["O", 0.1074, 0.467, 0.7978], ["O", 0.1559, 0.0429, 0.8969], ["Hf", 0.843, 0.9965, 0.9358], ["Hf", 0.7823, 0.4083, 0.8744], ["Hf", 0.0735, 0.4365, 0.749], ["O", 0.5472, 0.8816, 0.7648], ["Hf", 0.1623, 0.8153, 0.7459], ["O", 0.8384, 0.5615, 0.9059], ["Hf", 0.9777, 0.3346, 0.936], ["O", 0.9611, 0.0142, 0.7947], ["O", 0.3884, 0.6898, 0.8014], ["O", 0.3406, 0.9533, 0.7659], ["O", 0.8332, 0.6091, 0.8003], ["O", 0.6557, 0.8558, 0.9569], ["Hf", 0.6004, 0.1806, 0.9276], ["Hf", 0.6355, 0.1617, 0.8125], ["Hf", 0.3903, 0.3615, 0.7522], ["O", 0.3166, 0.2456, 0.8547], ["O", 0.6078, 0.5986, 0.8972], ["Hf", 0.9581, 0.2032, 0.8067], ["O", 0.5032, 0.6389, 0.7195], ["In", 0.341, 0.5206, 0.9349], ["O", 0.3598, 0.6924, 0.9609], ["O", 0.0041, 0.9834, 0.6587], ["O", 0.288, 0.4647, 0.7599], ["In", 0.7954, 0.979, 0.6868], ["O", 0.5049, 0.4853, 0.6571], ["O", 0.9662, 0.5235, 0.8533], ["O", 0.346, 0.1681, 0.6581], ["O", 0.5043, 0.1634, 0.7081], ["O", 0.3745, 0.7032, 0.9044], ["O", 0.1715, 0.8314, 0.6584], ["O", 0.6554, 0.3228, 0.6547], ["O", 0.2333, 0.7893, 0.8515], ["In", 0.0333, 0.0645, 0.7497], ["O", 0.9234, 0.4888, 0.7615], ["In", 0.1241, 0.8873, 0.8668], ["O", 0.9853, 0.9823, 0.9586], ["Hf", 0.7476, 0.3712, 0.7399], ["O", 0.6113, 0.4492, 0.7618], ["O", 0.8403, 0.6532, 0.9592], ["Hf", 0.9857, 0.3184, 0.6818], ["O", 0.8455, 0.1652, 0.9612], ["O", 0.6635, 0.8216, 0.657], ["O", 0.342, 0.8646, 0.7129], ["O", 0.9974, 0.1354, 0.7077], ["O", 0.2172, 0.6587, 0.7506], ["Hf", 0.4102, 0.6821, 0.7548], ["Hf", 0.487, 0.8623, 0.9341], ["O", 0.6446, 0.8691, 0.8542], ["In", 0.1348, 0.2139, 0.88], ["O", 0.361, 0.3185, 0.7092], ["Hf", 0.9822, 0.8117, 0.684], ["O", 0.1678, 0.9715, 0.822], ["O", 0.8777, 0.3297, 0.7172], ["O", 0.818, 0.8982, 0.8978], ["O", 0.3189, 0.1396, 0.9586], ["O", 0.1305, 0.7801, 0.9049], ["O", 0.8432, 0.3161, 0.8088], ["O", 0.6483, 0.327, 0.959], ["O", 0.4743, 0.1927, 0.8115], ["O", 0.9778, 0.1805, 0.9118], ["Hf", 0.2916, 0.4839, 0.8164], ["O", 0.1685, 0.9839, 0.7062], ["In", 0.1775, 0.1668, 0.6836], ["In", 0.6912, 0.6483, 0.735], ["O", 0.0972, 0.7364, 0.7931], ["O", 0.6447, 0.1939, 0.7633], ["O", 0.0103, 0.4809, 0.6571], ["O", 0.0034, 0.2386, 0.7625]]}, "structure_after_r2scan": {"lattice_angstrom": [[9.567, 5.524, 0.0], [-9.567, 5.524, 0.0], [0.0, 0.0, 45.502]], "sites_fractional": [["Ga", 0.9989, 0.4964, 0.6164], ["Ga", 0.1674, 0.8326, 0.6164], ["Ga", 0.0012, 0.9962, 0.6175], ["Ga", 0.1659, 0.3303, 0.6177], ["Ga", 0.3329, 0.6658, 0.6159], ["Ga", 0.3367, 0.1658, 0.6159], ["Ga", 0.5024, 0.4956, 0.6157], ["Ga", 0.6682, 0.8312, 0.6163], ["Ga", 0.5015, 0.9974, 0.6157], ["Ga", 0.669, 0.3298, 0.6155], ["Ga", 0.8354, 0.6638, 0.6166], ["Ga", 0.8333, 0.1623, 0.6169], ["N", 0.1661, 0.6651, 0.6029], ["N", 0.3332, 0.9986, 0.6021], ["N", 0.1679, 0.1646, 0.6034], ["N", 0.3337, 0.4973, 0.6033], ["N", 0.5011, 0.8299, 0.6021], ["N", 0.5009, 0.3306, 0.6017], ["N", 0.6679, 0.664, 0.6026], ["N", 0.8355, 0.9971, 0.603], ["N", 0.669, 0.1629, 0.6021], ["N", 0.835, 0.4978, 0.6021], ["N", 0.0021, 0.8326, 0.6022], ["N", 0.0002, 0.3301, 0.6026], ["Ga", 0.1664, 0.6666, 0.5597], ["Ga", 0.3331, 0.9998, 0.5595], ["Ga", 0.1666, 0.1663, 0.5601], ["Ga", 0.3331, 0.4993, 0.56], ["Ga", 0.5003, 0.833, 0.5595], ["Ga", 0.5, 0.3329, 0.5592], ["Ga", 0.6672, 0.6665, 0.5597], ["Ga", 0.8339, 0.9998, 0.5599], ["Ga", 0.6672, 0.1661, 0.5595], ["Ga", 0.8338, 0.5, 0.5596], ["Ga", 0.0004, 0.8336, 0.5597], ["Ga", 0.9999, 0.3328, 0.5599], ["N", 0.0, 0.5, 0.5455], ["N", 0.1667, 0.8333, 0.5455], ["N", 0.0, 0.0, 0.5455], ["N", 0.1667, 0.3333, 0.5455], ["N", 0.3333, 0.6667, 0.5455], ["N", 0.3333, 0.1667, 0.5455], ["N", 0.5, 0.5, 0.5455], ["N", 0.6667, 0.8333, 0.5455], ["N", 0.5, 0.0, 0.5455], ["N", 0.6667, 0.3333, 0.5455], ["N", 0.8333, 0.6667, 0.5455], ["N", 0.8333, 0.1667, 0.5455], ["Ga", 0.0, 0.5, 0.5025], ["Ga", 0.1667, 0.8333, 0.5025], ["Ga", 0.0, 0.0, 0.5025], ["Ga", 0.1667, 0.3333, 0.5025], ["Ga", 0.3333, 0.6667, 0.5025], ["Ga", 0.3333, 0.1667, 0.5025], ["Ga", 0.5, 0.5, 0.5025], ["Ga", 0.6667, 0.8333, 0.5025], ["Ga", 0.5, 0.0, 0.5025], ["Ga", 0.6667, 0.3333, 0.5025], ["Ga", 0.8333, 0.6667, 0.5025], ["Ga", 0.8333, 0.1667, 0.5025], ["N", 0.1667, 0.6667, 0.4884], ["N", 0.3333, 1.0, 0.4884], ["N", 0.1667, 0.1667, 0.4884], ["N", 0.3333, 0.5, 0.4884], ["N", 0.5, 0.8333, 0.4884], ["N", 0.5, 0.3333, 0.4884], ["N", 0.6667, 0.6667, 0.4884], ["N", 0.8333, 1.0, 0.4884], ["N", 0.6667, 0.1667, 0.4884], ["N", 0.8333, 0.5, 0.4884], ["N", 0.0, 0.8333, 0.4884], ["N", 1.0, 0.3333, 0.4884], ["Ga", 0.1667, 0.6667, 0.4454], ["Ga", 0.3333, 1.0, 0.4454], ["Ga", 0.1667, 0.1667, 0.4454], ["Ga", 0.3333, 0.5, 0.4454], ["Ga", 0.5, 0.8333, 0.4454], ["Ga", 0.5, 0.3333, 0.4454], ["Ga", 0.6667, 0.6667, 0.4454], ["Ga", 0.8333, 1.0, 0.4454], ["Ga", 0.6667, 0.1667, 0.4454], ["Ga", 0.8333, 0.5, 0.4454], ["Ga", 0.0, 0.8333, 0.4454], ["Ga", 1.0, 0.3333, 0.4454], ["N", 0.0, 0.5, 0.4313], ["N", 0.1667, 0.8333, 0.4313], ["N", 0.0, 0.0, 0.4313], ["N", 0.1667, 0.3333, 0.4313], ["N", 0.3333, 0.6667, 0.4313], ["N", 0.3333, 0.1667, 0.4313], ["N", 0.5, 0.5, 0.4313], ["N", 0.6667, 0.8333, 0.4313], ["N", 0.5, 0.0, 0.4313], ["N", 0.6667, 0.3333, 0.4313], ["N", 0.8333, 0.6667, 0.4313], ["N", 0.8333, 0.1667, 0.4313], ["Ga", 0.0, 0.5, 0.3883], ["Ga", 0.1667, 0.8333, 0.3883], ["Ga", 0.0, 0.0, 0.3883], ["Ga", 0.1667, 0.3333, 0.3883], ["Ga", 0.3333, 0.6667, 0.3883], ["Ga", 0.3333, 0.1667, 0.3883], ["Ga", 0.5, 0.5, 0.3883], ["Ga", 0.6667, 0.8333, 0.3883], ["Ga", 0.5, 0.0, 0.3883], ["Ga", 0.6667, 0.3333, 0.3883], ["Ga", 0.8333, 0.6667, 0.3883], ["Ga", 0.8333, 0.1667, 0.3883], ["N", 0.1667, 0.6667, 0.3742], ["N", 0.3333, 1.0, 0.3742], ["N", 0.1667, 0.1667, 0.3742], ["N", 0.3333, 0.5, 0.3742], ["N", 0.5, 0.8333, 0.3742], ["N", 0.5, 0.3333, 0.3742], ["N", 0.6667, 0.6667, 0.3742], ["N", 0.8333, 1.0, 0.3742], ["N", 0.6667, 0.1667, 0.3742], ["N", 0.8333, 0.5, 0.3742], ["N", 0.0, 0.8333, 0.3742], ["N", 1.0, 0.3333, 0.3742], ["H", 0.3333, 1.0, 0.3518], ["H", 0.1667, 0.1667, 0.3518], ["H", 0.3333, 0.5, 0.3518], ["H", 0.5, 0.8333, 0.3518], ["H", 0.6667, 0.6667, 0.3518], ["H", 0.6667, 0.1667, 0.3518], ["H", 0.8333, 0.5, 0.3518], ["H", 0.0, 0.8333, 0.3518], ["H", 1.0, 0.3333, 0.3518], ["Ga", 0.9956, 0.5005, 0.0032], ["Ga", 0.1653, 0.8352, 0.001], ["Ga", 0.9999, 0.0012, 0.9991], ["Ga", 0.1659, 0.34, 0.9988], ["Ga", 0.335, 0.6725, 0.0009], ["Ga", 0.3326, 0.1685, 0.9985], ["Ga", 0.4988, 0.5026, 0.9994], ["Ga", 0.6634, 0.8367, 0.9984], ["Ga", 0.5026, 0.007, 0.0022], ["Ga", 0.6653, 0.3364, 0.9999], ["Ga", 0.8346, 0.6704, 0.9999], ["Ga", 0.8324, 0.1682, 0.0017], ["N", 0.1662, 0.6685, 0.0144], ["N", 0.3321, 0.002, 0.0143], ["N", 0.1661, 0.1716, 0.0125], ["N", 0.3335, 0.5037, 0.0138], ["N", 0.5016, 0.8386, 0.0148], ["N", 0.4975, 0.3353, 0.0135], ["N", 0.6664, 0.6711, 0.0128], ["N", 0.8318, 0.9998, 0.0138], ["N", 0.6692, 0.1735, 0.015], ["N", 0.8289, 0.5023, 0.0151], ["N", 0.9996, 0.8361, 0.0144], ["N", 0.9997, 0.3349, 0.015], ["Ga", 0.1672, 0.6674, 0.0573], ["Ga", 0.333, 0.0005, 0.0571], ["Ga", 0.1666, 0.1674, 0.0561], ["Ga", 0.3333, 0.5, 0.0567], ["Ga", 0.5009, 0.834, 0.0573], ["Ga", 0.4994, 0.3333, 0.0565], ["Ga", 0.6668, 0.6676, 0.0563], ["Ga", 0.833, 0.9992, 0.0567], ["Ga", 0.6674, 0.1682, 0.0575], ["Ga", 0.8319, 0.5001, 0.0574], ["Ga", 0.9996, 0.8337, 0.057], ["Ga", 0.0005, 0.3331, 0.0575], ["N", 0.0, 0.5, 0.0711], ["N", 0.1667, 0.8333, 0.0711], ["N", 0.0, 0.0, 0.0711], ["N", 0.1667, 0.3333, 0.0711], ["N", 0.3333, 0.6667, 0.0711], ["N", 0.3333, 0.1667, 0.0711], ["N", 0.5, 0.5, 0.0711], ["N", 0.6667, 0.8333, 0.0711], ["N", 0.5, 0.0, 0.0711], ["N", 0.6667, 0.3333, 0.0711], ["N", 0.8333, 0.6667, 0.0711], ["N", 0.8333, 0.1667, 0.0711], ["Ga", 0.0, 0.5, 0.1142], ["Ga", 0.1667, 0.8333, 0.1142], ["Ga", 0.0, 0.0, 0.1142], ["Ga", 0.1667, 0.3333, 0.1142], ["Ga", 0.3333, 0.6667, 0.1142], ["Ga", 0.3333, 0.1667, 0.1142], ["Ga", 0.5, 0.5, 0.1142], ["Ga", 0.6667, 0.8333, 0.1142], ["Ga", 0.5, 0.0, 0.1142], ["Ga", 0.6667, 0.3333, 0.1142], ["Ga", 0.8333, 0.6667, 0.1142], ["Ga", 0.8333, 0.1667, 0.1142], ["N", 0.1667, 0.6667, 0.1282], ["N", 0.3333, 1.0, 0.1282], ["N", 0.1667, 0.1667, 0.1282], ["N", 0.3333, 0.5, 0.1282], ["N", 0.5, 0.8333, 0.1282], ["N", 0.5, 0.3333, 0.1282], ["N", 0.6667, 0.6667, 0.1282], ["N", 0.8333, 1.0, 0.1282], ["N", 0.6667, 0.1667, 0.1282], ["N", 0.8333, 0.5, 0.1282], ["N", 0.0, 0.8333, 0.1282], ["N", 1.0, 0.3333, 0.1282], ["Ga", 0.1667, 0.6667, 0.1712], ["Ga", 0.3333, 1.0, 0.1712], ["Ga", 0.1667, 0.1667, 0.1712], ["Ga", 0.3333, 0.5, 0.1712], ["Ga", 0.5, 0.8333, 0.1712], ["Ga", 0.5, 0.3333, 0.1712], ["Ga", 0.6667, 0.6667, 0.1712], ["Ga", 0.8333, 1.0, 0.1712], ["Ga", 0.6667, 0.1667, 0.1712], ["Ga", 0.8333, 0.5, 0.1712], ["Ga", 0.0, 0.8333, 0.1712], ["Ga", 1.0, 0.3333, 0.1712], ["N", 0.0, 0.5, 0.1853], ["N", 0.1667, 0.8333, 0.1853], ["N", 0.0, 0.0, 0.1853], ["N", 0.1667, 0.3333, 0.1853], ["N", 0.3333, 0.6667, 0.1853], ["N", 0.3333, 0.1667, 0.1853], ["N", 0.5, 0.5, 0.1853], ["N", 0.6667, 0.8333, 0.1853], ["N", 0.5, 0.0, 0.1853], ["N", 0.6667, 0.3333, 0.1853], ["N", 0.8333, 0.6667, 0.1853], ["N", 0.8333, 0.1667, 0.1853], ["Ga", 0.0, 0.5, 0.2283], ["Ga", 0.1667, 0.8333, 0.2283], ["Ga", 0.0, 0.0, 0.2283], ["Ga", 0.1667, 0.3333, 0.2283], ["Ga", 0.3333, 0.6667, 0.2283], ["Ga", 0.3333, 0.1667, 0.2283], ["Ga", 0.5, 0.5, 0.2283], ["Ga", 0.6667, 0.8333, 0.2283], ["Ga", 0.5, 0.0, 0.2283], ["Ga", 0.6667, 0.3333, 0.2283], ["Ga", 0.8333, 0.6667, 0.2283], ["Ga", 0.8333, 0.1667, 0.2283], ["N", 0.1667, 0.6667, 0.2424], ["N", 0.3333, 1.0, 0.2424], ["N", 0.1667, 0.1667, 0.2424], ["N", 0.3333, 0.5, 0.2424], ["N", 0.5, 0.8333, 0.2424], ["N", 0.5, 0.3333, 0.2424], ["N", 0.6667, 0.6667, 0.2424], ["N", 0.8333, 1.0, 0.2424], ["N", 0.6667, 0.1667, 0.2424], ["N", 0.8333, 0.5, 0.2424], ["N", 0.0, 0.8333, 0.2424], ["N", 1.0, 0.3333, 0.2424], ["H", 0.3333, 1.0, 0.2648], ["H", 0.1667, 0.1667, 0.2648], ["H", 0.3333, 0.5, 0.2648], ["H", 0.5, 0.8333, 0.2648], ["H", 0.6667, 0.6667, 0.2648], ["H", 0.6667, 0.1667, 0.2648], ["H", 0.8333, 0.5, 0.2648], ["H", 0.0, 0.8333, 0.2648], ["H", 1.0, 0.3333, 0.2648], ["O", 0.2498, 0.1842, 0.7652], ["O", 0.1515, 0.4773, 0.7072], ["Hf", 0.7296, 0.7579, 0.8669], ["Hf", 0.532, 0.0274, 0.7371], ["O", 0.6649, 0.4678, 0.8478], ["O", 0.8308, 0.8224, 0.7095], ["O", 0.5055, 0.9647, 0.8205], ["O", 0.1468, 0.8234, 0.9601], ["In", 0.4931, 0.6538, 0.6755], ["Hf", 0.6088, 0.8561, 0.8079], ["O", 0.6921, 0.4833, 0.7096], ["O", 0.3153, 0.3932, 0.9006], ["O", 0.4095, 0.0055, 0.9149], ["O", 0.5004, 0.5671, 0.8413], ["O", 0.5894, 0.6762, 0.7743], ["In", 0.6616, 0.5157, 0.9345], ["O", 0.9733, 0.4908, 0.9631], ["O", 0.3298, 0.6627, 0.657], ["In", 0.7638, 0.0765, 0.8724], ["O", 0.6629, 0.0274, 0.9136], ["Hf", 0.9983, 0.6467, 0.9352], ["O", 0.8005, 0.3021, 0.9107], ["Hf", 0.9582, 0.8406, 0.8049], ["O", 0.959, 0.1718, 0.8525], ["O", 0.5235, 0.0261, 0.9622], ["O", 0.8636, 0.6791, 0.6557], ["In", 0.1715, 0.6554, 0.6831], ["O", 0.0103, 0.871, 0.7587], ["O", 0.927, 0.8068, 0.8515], ["O", 0.0453, 0.7032, 0.7098], ["O", 0.7509, 0.0605, 0.8057], ["O", 0.225, 0.5115, 0.8548], ["O", 0.077, 0.5237, 0.9123], ["Hf", 0.5391, 0.3484, 0.6821], ["O", 0.8446, 0.1589, 0.6576], ["In", 0.3022, 0.8685, 0.8085], ["O", 0.6613, 0.0075, 0.7126], ["Hf", 0.6275, 0.5517, 0.8068], ["Hf", 0.3539, 0.0037, 0.681], ["O", 0.5719, 0.3293, 0.9011], ["Hf", 0.2338, 0.9906, 0.9311], ["O", 0.4793, 0.9886, 0.6548], ["Hf", 0.2911, 0.1881, 0.8115], ["O", 0.7376, 0.7668, 0.8183], ["O", 0.147, 0.3119, 0.6582], ["O", 0.1644, 0.2795, 0.8152], ["Hf", 0.9666, 0.537, 0.8084], ["O", 0.6912, 0.2112, 0.8567], ["Hf", 0.2015, 0.6435, 0.8789], ["O", 0.4975, 0.5096, 0.9586], ["O", 0.1591, 0.3788, 0.9588], ["O", 0.4167, 0.4054, 0.7987], ["Hf", 0.4805, 0.4223, 0.8739], ["O", 0.1077, 0.4752, 0.7979], ["O", 0.1578, 0.0503, 0.8972], ["Hf", 0.8448, 0.0021, 0.9356], ["Hf", 0.7838, 0.4151, 0.8744], ["Hf", 0.074, 0.4446, 0.749], ["O", 0.5476, 0.8889, 0.7645], ["Hf", 0.1635, 0.8258, 0.7454], ["O", 0.8389, 0.5666, 0.906], ["Hf", 0.9791, 0.3404, 0.9359], ["O", 0.9609, 0.0215, 0.7949], ["O", 0.3895, 0.6975, 0.8011], ["O", 0.3412, 0.9622, 0.7655], ["O", 0.8332, 0.6155, 0.8004], ["O", 0.6582, 0.8608, 0.957], ["Hf", 0.6016, 0.1864, 0.9276], ["Hf", 0.6357, 0.1695, 0.8123], ["Hf", 0.3913, 0.371, 0.7519], ["O", 0.3179, 0.2528, 0.8546], ["O", 0.6079, 0.6051, 0.8973], ["Hf", 0.9582, 0.2121, 0.8071], ["O", 0.5028, 0.6421, 0.7199], ["In", 0.3419, 0.5262, 0.9349], ["O", 0.3621, 0.6981, 0.9609], ["O", 0.0076, 0.9877, 0.6587], ["O", 0.2876, 0.4732, 0.7601], ["In", 0.7973, 0.984, 0.6867], ["O", 0.5054, 0.4882, 0.6571], ["O", 0.9672, 0.5312, 0.8535], ["O", 0.3471, 0.1711, 0.6581], ["O", 0.5069, 0.1689, 0.7075], ["O", 0.3743, 0.7106, 0.9042], ["O", 0.1734, 0.8362, 0.6582], ["O", 0.6567, 0.3269, 0.6547], ["O", 0.2356, 0.7975, 0.8513], ["In", 0.0334, 0.0742, 0.7502], ["O", 0.9223, 0.4945, 0.7618], ["In", 0.1273, 0.8965, 0.8666], ["O", 0.9848, 0.9868, 0.9588], ["Hf", 0.7493, 0.3779, 0.7397], ["O", 0.6116, 0.4551, 0.762], ["O", 0.8418, 0.658, 0.9594], ["Hf", 0.9876, 0.3234, 0.6817], ["O", 0.8455, 0.1711, 0.961], ["O", 0.6639, 0.825, 0.6571], ["O", 0.3466, 0.8706, 0.7128], ["O", 0.9999, 0.1418, 0.7078], ["O", 0.2165, 0.6668, 0.7505], ["Hf", 0.4093, 0.6901, 0.7546], ["Hf", 0.4893, 0.8679, 0.9339], ["O", 0.646, 0.8749, 0.8539], ["In", 0.1358, 0.2205, 0.8799], ["O", 0.3627, 0.3235, 0.7092], ["Hf", 0.9822, 0.8154, 0.6838], ["O", 0.1688, 0.9802, 0.8218], ["O", 0.881, 0.338, 0.7172], ["O", 0.8191, 0.9019, 0.8978], ["O", 0.3217, 0.142, 0.9588], ["O", 0.1295, 0.7858, 0.9046], ["O", 0.8431, 0.3249, 0.8092], ["O", 0.6497, 0.3317, 0.9591], ["O", 0.4768, 0.2038, 0.8114], ["O", 0.9807, 0.1861, 0.9121], ["Hf", 0.2921, 0.4915, 0.8161], ["O", 0.1709, 0.986, 0.7065], ["In", 0.1795, 0.1707, 0.6838], ["In", 0.6932, 0.6556, 0.7353], ["O", 0.0962, 0.7448, 0.793], ["O", 0.6463, 0.2013, 0.7632], ["O", 0.0116, 0.4846, 0.657], ["O", 0.0032, 0.2472, 0.7629]]}, "definitions": "The barrier for holes is the channel's valence edge less the insulator's, and that for electrons is the insulator's conduction edge less the channel's. By our own rule, the glass's valence edge passes over one filled level for every 20 anions, which in oxides usually puts it 0.2 to 0.7 eV under the highest, and with nitrogen can put it further. Its conduction edge passes over up to as many empty levels that are spread over fewer than ten atoms.", "run_times": ["r²SCAN and HSE06 on the channel's crystal (4 atoms): 11 s on 16 vCPUs (Intel Xeon).", "melt, quench and vibrations of the glass with PET-MAD, 6 runs (114 atoms): 968 to 2,428 s each on 4 vCPUs (AMD EPYC, Intel Xeon).", "r²SCAN relaxation of the glass in the DFT code, 6 runs (114 atoms): 215 to 693 s each on 16 vCPUs (AMD EPYC, Intel Xeon).", "levels of the glass in the DFT code, once with HSE06 and twice with dielectric-dependent PBE0, 6 runs (114 atoms): 600 to 2,078 s each on 16 vCPUs (AMD EPYC, Intel Xeon).", "melt and quench of the insulator on the channel with PET-MAD, 10 runs (291 atoms): 812 to 2,088 s each on 16 vCPUs (AMD EPYC, Intel Xeon).", "r²SCAN relaxation of the stack in the DFT code, 10 runs (381 atoms): 445 to 1,617 s each on 16 vCPUs (AMD EPYC, Intel Xeon)."]}